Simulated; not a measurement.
{"formula": "Na2HgOCl2", "space_group": "Cmcm", "property": "spin–orbit splittings at the band edges", "method": {"name": "r²SCAN with spin–orbit coupling", "program": "dft", "known_error": "In our tests on 11 semiconductors with no atom heavier than tellurium, r²SCAN's split-off energies were typically 5% under the measured ones (in Carrier and Wei, arXiv:cond-mat/0403409), while its gaps are usually too narrow, and its spin splittings have had only one test against measurement (Sakano et al., arXiv:1205.3005)."}, "notes": ["The bands, and so the gap, were made self-consistent with spin–orbit coupling, with no atom moved.", "The crystal has an inversion, which with time reversal keeps every level twofold, so no band's spins are split.", "Coordinates of k are in the reciprocal axes of the conventional cell.", "The remaining notes are on the crystal's structure and ground state.", "The gap in r²SCAN+rVV10 is typically 20 to 30% too narrow, by our tests."], "values": {"r²SCAN_gap_without_the_coupling_eV": 3.6, "r²SCAN_gap_with_the_coupling_eV": 3.53, "valence_top_at": "zone-boundary point k = (0.5, 0.5, 0)", "conduction_bottom_at": "Γ", "valence_spin_splitting_meV": 0, "valence_spin_splitting_coefficient_α_eV_Å": 0, "conduction_spin_splitting_meV": 0, "conduction_spin_splitting_coefficient_α_eV_Å": 0}, "structure": {"cell": {"a": 13.07, "b": 7.104, "c": 6.065}, "sites": [["Na", "8g", 0.1535, 0.3379, 0.25], ["Hg", "4a", 0, 0, 0], ["O", "4c", 0, 0.1855, 0.25], ["Cl", "8g", 0.1538, 0.7128, 0.25]], "relaxed_in": "r²SCAN+rVV10", "starting_structure": "a calculated one from the Alexandria database"}, "ground_state": {"method": "r²SCAN+rVV10", "program": "dft", "energy_above_hull_meV_per_atom": 89, "magnetic_order": "none"}, "notes_on_the_results": {"notes": ["Without the coupling, the valence edge at the zone-boundary point k = (1, 0, 0) has three levels within 183 meV. With it, the second pair of levels there lies 105 meV lower than the first, and the third 281 meV lower. The closest fit to one threefold level has a split-off energy of 193 meV. That doesn't count as a value, since without the coupling another level lies only 250 meV beyond them, and may be among those pairs.", "Without the coupling, the conduction edge isn't a threefold level that lies clear of the other bands, so it gets no split-off energy.", "The remaining notes are on the crystal's structure and ground state.", "The crystal's relaxation began in space group Cmc2_1 with 12 atoms in the primitive cell, and ended within 0.03 Å of the higher symmetry of space group Cmcm."]}, "run_times": {"this_property": ["r²SCAN single point, 2 runs (12 atoms): 12 s (36 k-points) and 28 s (144 k-points) on 4 vCPUs (Intel Xeon).", "r²SCAN single point with band energies, 2 runs (12 atoms, 36 k-points): 22 s (bands at 23 k-points) and 35 s (bands at 63 k-points) on 4 vCPUs (Intel Xeon).", "r²SCAN+SOC single point with band energies (12 atoms, 36 k-points, with a search for the band edges over many further k-points): 18 s on 16 vCPUs (Intel Xeon).", "Together these used 11 vCPU-minutes."]}}